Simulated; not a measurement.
{"formula": "Ta2O2(SO4)3", "space_group": "Pna2_1", "property": "refractive index and optical absorption", "method": {"name": "r²SCAN by independent particles, moved to HSE06's gap, without excitons, local fields, phonons or spin–orbit coupling", "program": "dft", "known_error": "In our tests on 54 crystals with direct gaps over 1.2 eV, it missed the refractive index measured below the gap by 3% on average, while Abbe numbers were about a quarter too high, and absorption near the edge was often only half the measured."}, "notes": ["The onsets share the error of HSE06's gap. In our tests on 35 oxides of early transition metals to which it gave over 4 eV, HSE06's gap was always wider than the measured one, mostly an edge of absorption, by 1.0 eV on average.", "Coordinates of k are in the reciprocal axes of the conventional cell.", "The remaining notes are on the crystal's structure and ground state.", "In a wide-gap oxide of Ti, V, Nb, Ta, Mo or W, the gap in r²SCAN is typically 0 to 15% below the measured edge of absorption, by our tests."], "structure": {"cell": {"a": 9.911, "b": 11.848, "c": 8.634}, "sites": [["Ta", "4a", 0.0642, 0.1243, 0], ["Ta", "4a", 0.1193, 0.6202, 0.0496], ["S", "4a", 0.0539, 0.1397, 0.4344], ["S", "4a", 0.1673, 0.497, 0.6573], ["S", "4a", 0.2408, 0.3556, 0.1109], ["O", "4a", 0.007, 0.0381, 0.5191], ["O", "4a", 0.0394, 0.7664, 0.9705], ["O", "4a", 0.0532, 0.4624, 0.5474], ["O", "4a", 0.057, 0.1182, 0.2702], ["O", "4a", 0.0697, 0.1303, 0.8033], ["O", "4a", 0.113, 0.5752, 0.7722], ["O", "4a", 0.1224, 0.6486, 0.2424], ["O", "4a", 0.1282, 0.8212, 0.5386], ["O", "4a", 0.1354, 0.2814, 0.0412], ["O", "4a", 0.1875, 0.1733, 0.4938], ["O", "4a", 0.2124, 0.4696, 0.0463], ["O", "4a", 0.237, 0.4006, 0.7143], ["O", "4a", 0.2418, 0.3525, 0.2752], ["O", "4a", 0.2458, 0.0642, 0.0452]], "relaxed_in": "r²SCAN", "starting_structure": "a guess, made by putting other elements into another crystal's structure, and relaxing or resizing it with learned potentials"}, "values": {"refractive_index_at_long_wavelengths": 1.73, "electronic_permittivity": 3.0, "refractive_index_at_589_nm": 1.76, "refractive_index_at_589_nm_by_polarisation": {"along a": 1.73, "along b": 1.71, "along c": 1.83}, "birefringence_at_long_wavelengths": 0.109, "birefringence_at_589_nm": 0.114, "abbe_number": 47, "onset_of_direct_absorption_at_1_per_μm_eV": 5.6, "onset_above_band_gap_eV": 0.02, "onset_of_direct_absorption_at_10_per_μm_eV": 5.68, "direct_absorption_at_589_nm_per_μm": 0, "efficiency_of_an_ideal_solar_cell_0.5_μm_thick_by_direct_absorption_percent": 0.0}, "ground_state": {"method": "r²SCAN", "program": "dft", "energy_above_hull_meV_per_atom": 0, "magnetic_order": "none"}, "notes_on_the_results": {"notes": ["Every transition is moved up by 1.25 eV, which makes the least direct gap 5.60 eV, as in HSE06. That is also its band gap, to within 0.02 eV.", "The transition across r²SCAN's least direct gap, at a point near k = (0.33, 0, 0.42), is forbidden or nearly so: its Kane energy 2|p|²/m is under 0.01 eV. The first transition at that point whose mean Kane energy is 1 eV or more lies 1.66 eV higher. But absorption is strong just above that gap, so the transition across the least direct gap doesn't describe the edge.", "The polarisations' onsets lie close together: their spread, from where one reaches 1 per μm to where all do, is 0.02 eV.", "Up to 13 eV, the mean ε₂, smoothed by 0.1 eV, has peaks of 1.1 at 5.9 eV, 3.9 at 8.0 eV and 4.0 at 11.2 eV."]}, "run_times": {"this_property": ["HSE06 single point with band energies (76 atoms, 4 k-points, bands at 6 k-points): 47 s on 32 vCPUs (AMD EPYC).", "r²SCAN single point with independent-particle optics (76 atoms, 24 k-points, 515 bands, k·p interpolation between the k-points): 5.3 min on 16 vCPUs (Intel Xeon).", "r²SCAN single point with independent-particle optics (76 atoms, 24 k-points, 1 k-point for the optics, 167 empty bands): 2.7 min on 16 vCPUs (Intel Xeon).", "Together these used 2.5 vCPU-hours."]}}